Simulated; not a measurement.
{"formula": "LaGaOS2", "space_group": "Pbcm", "property": "band gap under pressure", "method": {"name": "r²SCAN, from cells of slightly less and more volume with the shape and atoms relaxed, at 0 K", "program": "dft", "known_error": "In our tests of r²SCAN on nine mostly stiff crystals without moments, the gap's dE/d ln V was on average 1.0 eV from the measured one and its dE/dP 7 meV per GPa, though a soft crystal's error per GPa can be many times that."}, "notes": ["The remaining notes are on the crystal's structure and ground state.", "A real form can lie above another if it is made at high pressure or temperature. DFT can also misrank two forms, as r²SCAN puts rutile above anatase, and hcp Co above bcc.", "The gap in r²SCAN is typically 20 to 30% too narrow, by our tests."], "caution": "Some of these results are doubtful; see the notes after them.", "structure": {"cell": {"a": 5.791, "b": 11.51, "c": 5.574}, "sites": [["La", "4d", 0.1501, 0.1075, 0.25], ["Ga", "4d", 0.4815, 0.8351, 0.25], ["O", "4c", 0.3758, 0.25, 0], ["S", "4d", 0.0999, 0.8452, 0.25], ["S", "4d", 0.3427, 0.5096, 0.25]], "relaxed_in": "r²SCAN", "starting_structure": "a calculated one from the Materials Project"}, "values": {"gap_slope_with_pressure_meV_per_GPa": -4.3, "gap_slope_with_log_volume_eV": 0.36, "least_direct_gap_slope_with_log_volume_eV": 0.47, "hydrostatic_bulk_modulus_GPa": 84.5}, "ground_state": {"method": "r²SCAN", "program": "dft", "energy_above_hull_meV_per_atom": 13, "band_gap_eV": 2.33, "magnetic_order": "none"}, "notes_on_the_results": {"notes": ["With 2% less and more volume (steps of 0.02 in ln V), and the shape and atoms relaxed, the pressure changes by +1.77 and −1.61 GPa, which is a bulk modulus of 84.5 GPa. Each 1% of volume changes a by 0.28%, b by 0.40% and c by 0.31%.", "The r²SCAN gap changes by −8 meV when squeezed and by +6 meV when stretched, so dE/d ln V is 0.36 eV and dE/dP is −4.3 meV per GPa.", "The least direct gap changes by −11 meV when squeezed and by +8 meV when stretched, so its dE/d ln V is 0.47 eV and its dE/dP is −5.6 meV per GPa.", "A slope of under 1 eV in the volume is within the method's error, so even its sign is unsure.", "The remaining notes are on the crystal's structure and ground state.", "The crystal lies 13 meV per atom above another structure of this formula, one built by analogy with a form of LaGaOSe₂, in space group Pca2_1."]}, "run_times": {"this_property": ["r²SCAN relaxation in a fixed cell, 6 runs (20 atoms, 100 k-points): from 14 s (3 steps) to 25 s (5 steps) on 16 vCPUs (AMD EPYC), summing to 2.1 min.", "r²SCAN single point with band energies, 3 runs (20 atoms, 24 k-points, bands at 29 k-points): 8 to 9 s each on 16 vCPUs (AMD EPYC), summing to 26 s.", "Together these used 40 vCPU-minutes."]}}